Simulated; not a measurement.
{"property": "adsorption energy", "adsorbate": "SiH2(NMe2)2", "adsorbate_name": "bis(dimethylamino)silane", "adsorbate_formula": "C4H14N2Si", "surface": "α-quartz SiO₂(0001) with 9.7 geminal silanols per nm²", "series": ["Adsorption of the dimethylaminosilanes on α-quartz SiO₂(0001) with 9.7 geminal silanols per nm², changing the number of amino groups", "Adsorption of the disubstituted silanes, SiH2X2, on α-quartz SiO₂(0001) with 9.7 geminal silanols per nm², changing the group X", "Adsorption of SiH2(NMe2)2 on hydroxylated SiO₂, changing its form and face"], "definition": "The energy of the slab with one adsorbate, less those of the relaxed clean slab and the free adsorbate, so that a negative one means binding. It has no zero-point, thermal or spin–orbit term.", "method": "Plane-wave PAW DFT, with a dipole correction and Gaussian smearing of 0.01 eV, extrapolated to none. r²SCAN+rVV10 relaxed the slabs at a cutoff of 570 eV with the Γ point. rev-vdW-DF2, RPBE-D3, HSE06-D3 and ωB97M-V are self-consistent single points on those structures, at 510 eV (570 for ωB97M-V). D3 is the dftd3 library's, with zero damping for RPBE and Becke–Johnson damping for HSE06. The free adsorbate is in a box, at Γ, relaxed from a conformer that the learned potential OrbMol chose. The DFT code's cutoffs are the middle of a smooth edge, and its single points have its search for lower electronic states. The slab's runs have no spin, and that with the adsorbate was tested for a magnetic state.", "slab": "The slab was cut from the bulk crystal, with five planes of Si. Its lowest layers are held at the bulk's places, and their cut bonds are capped with OH. Its top was annealed with the learned potential PET-MAD-S 1.6, and r²SCAN+rVV10 then chose among several forms. Its cell has 35 Si, 84 O and 28 H, and one adsorbate on one side, which is 0.70 per nm².", "search": "The learned potential PET-MAD with D3 and another learned potential proposed poses from 240 starts and 48 further moves. DFT took a few steps in 10 trials, and went on to relax 4. The search was for the whole molecule, and didn't look for its reactions, whose products may lie much lower. Starts were put in contact, so a barrier may lie between the gas and a structure here.", "known_errors": "Against 14 measured energies of small molecules on hydroxylated silica, r²SCAN+rVV10 failed our check. It missed them by 0.51 eV on average (95% of their mean), mostly binding too strongly, and changes between like cases by 0.30 eV (326%). The other methods' errors in the energies were 83% in rev-vdW-DF2, 78% in RPBE-D3, 101% in HSE06-D3 and 93% in ωB97M-V. All but one of those cases set a powder against the best site of a small patch of glass, which has deep hollows and strained Si. They leave out additions across a Si–O bond, by a rule made after the first results. On quartz, the one crystal, r²SCAN+rVV10's error was 5%. None of those adsorbates had Si. In 76 adsorptions of molecules on silicon and, less often, its oxide and nitride, mostly weak ones, the mean differences from our values corrected to CCSD(T) were 8% (0.05 eV) for r²SCAN+rVV10, 10% for rev-vdW-DF2, 12% for ωB97M-V, 15% for RPBE-D3 and 17% for HSE06-D3. In 70 random cases, two searches that were at least as thorough as this one differed by over 0.05 eV in five (by up to 1.2 eV, or about 50%), and in a sixth only one of them found a minimum with the molecule whole. So a lower structure is missed in a few per cent or more. In 25 cases, 1.3 to 2 times the area moved the energy by 0.02 eV on average (1%), and 0.19 at most. In 27 cases on nine crystalline faces, a slab half as thick again moved it by 0.01 eV on average (1%) and 0.08 at most, but on rutile TiO₂(110) the thickness moved it by up to 0.3 eV (12%).", "adsorption_energy_eV": {"r²SCAN+rVV10": -0.66, "rev-vdW-DF2": -0.6, "RPBE-D3": -0.59, "HSE06-D3": -0.64, "ωB97M-V": -0.6}, "agreement": "The 5 functionals agree on the sign. They span 0.07 eV, or 11% of r²SCAN+rVV10's value.", "log10_of_the_desorption_rate_per_s": {"about": "Only an estimate, which takes the binding energy for the barrier. Its prefactor of 1e16 per second is assumed, and could be off by two or three powers of ten. Each 0.1 eV of error in the energy is about another, and r²SCAN+rVV10 mostly binds too strongly, so the true rate is probably higher, and may lie outside the range. A reaction may come first.", "150 °C": {"r²SCAN+rVV10": 8, "range_over_the_functionals": [8, 9]}, "300 °C": {"r²SCAN+rVV10": 10, "range_over_the_functionals": [10, 11]}}, "in_r²SCAN+rVV10": {"geometry": {"about": "A bond here is a distance within 0.4 Å of the sum of two covalent radii, or 0.3 Å with H.", "binding": "No atom of it is within bonding distance of the surface. It accepts 1 hydrogen bond.", "hydrogen_bonds_ang": [{"surface O–H···N": 1.56}], "height_of_its_lowest_C_over_the_outermost_O_ang": 2.11, "its_most_changed_bonds_free_and_adsorbed_ang": {"Si–N": [[1.712, 1.769], [1.712, 1.695]], "C–N": [[1.446, 1.471], [1.448, 1.472], [1.446, 1.45], [1.448, 1.452]], "Si–H": [[1.492, 1.481], [1.492, 1.49]]}, "largest_move_in_the_slab_but_for_H_ang": {"O": 0.32}, "shortest_distance_to_its_periodic_images_ang": 6.86}, "parts_of_the_energy_eV": {"straining_the_slab": 0.43, "straining_the_adsorbate": 0.17, "joining_the_two_in_those_shapes": -1.26}, "rVV10's_term_within_the_whole_eV": -0.34, "bader_charges_e": {"net_on_the_adsorbate's_atoms": 0.11, "at_its_closest_bonds_before_and_after": {"surface H (which had bonds to 1 O)": [0.64, 0.62], "adsorbate N (which had bonds to 2 C and 1 Si)": [-1.54, -1.48]}}, "dipole_of_the_free_adsorbate_debye": 0.91, "shift_of_the_vacuum_level_on_adsorption_eV": -0.57, "other_relaxed_structures": [{"binding": "No atom of it is within bonding distance of the surface. It accepts 1 hydrogen bond.", "energy_from_the_same_zero_eV": -0.63}, {"binding": "No atom of it is within bonding distance of the surface, and it has no ordinary hydrogen bond.", "energy_from_the_same_zero_eV": -0.5}], "structure": {"about": "In Å, from the slab's nearest atom, with z along the outward normal.", "cell_ang": [[12.878, 0.0, 0.0], [-6.439, 11.153, 0.0], [0.0, 0.0, 30.0]], "adsorbate": ["Si 0.69 -0.86 2.60", "H 1.49 0.38 2.63", "H -0.07 -1.07 3.87", "C 2.95 -2.16 1.65", "N 1.68 -2.21 2.35", "C 1.30 -3.55 2.74", "H 3.20 -1.14 1.35", "H 3.76 -2.53 2.29", "H 2.94 -2.78 0.75", "H 2.06 -4.00 3.38", "H 0.36 -3.53 3.30", "H 1.16 -4.20 1.86", "C -1.48 0.47 1.69", "N -0.53 -0.59 1.34", "C -1.23 -1.82 0.92", "H -2.13 0.18 2.52", "H -0.94 1.38 1.96", "H -2.11 0.69 0.82", "H -0.51 -2.59 0.68", "H -1.83 -1.60 0.04", "H -1.91 -2.19 1.70"], "nearest_atoms_of_the_slab": ["H 0.00 0.00 0.00", "H -3.70 -1.10 -1.27", "H 3.59 -1.43 -1.13", "O -3.27 -0.23 -1.35", "H 1.22 -2.68 -1.24", "O 0.22 0.42 -0.93", "O -3.82 -2.90 -1.08", "O 1.64 -1.81 -1.39", "H -0.12 -4.60 -1.13", "O 4.54 -1.23 -1.09", "O -1.61 -2.79 -2.55", "O 0.84 -4.41 -1.08", "Si -2.84 -3.73 -2.09", "Si -3.82 1.08 -2.10", "H 0.37 2.10 -1.14", "H 4.84 0.54 -1.22", "O -2.07 -4.97 -1.38", "H -4.77 -3.12 -1.12", "O -4.70 2.06 -1.12", "Si 0.93 -0.51 -2.04", "O -2.52 1.91 -2.57", "O 3.02 -4.38 -2.57", "H 5.80 -4.25 -1.21", "O -0.09 -0.82 -3.27", "Si 5.47 -2.12 -2.10"]}}, "orbital_levels_from_the_vacuum_eV": {"about": "A thin slab's edges differ from a thick crystal's, and may be those of either face. An empty level within 1.2 eV of the vacuum is left out.", "r²SCAN+rVV10": {"clean_slab_over_the_whole_zone": {"highest_filled": -8.37, "lowest_empty": -1.91}, "free_adsorbate": {"highest_filled": -5.19}, "with_the_adsorbate_on_the_mesh": {"highest_filled": -5.57, "lowest_empty": -1.35, "shares_of_those_on_the_adsorbate": [0.99, 0.04]}}, "HSE06": {"clean_slab_over_the_whole_zone": {"highest_filled": -9.29, "lowest_empty": -1.64}, "free_adsorbate": {"highest_filled": -5.87}, "with_the_adsorbate_on_the_mesh": {"highest_filled": -6.24, "shares_of_those_on_the_adsorbate": [0.99]}}}, "runs_below": "They are those on the slab with its adsorbate, and any that ran out of memory. The references' had like inputs, and are left out with their warnings. The first steps were stopped after six on purpose, which the DFT code can call a failure.", "run_times": ["relaxations with a learned potential, and not DFT (168 atoms): 49 s on one shared H100.", "search for poses with the learned potential PET-MAD-S 1.6.0 and D3 (168 atoms): 2,203 s on 16 vCPUs (AMD EPYC).", "r²SCAN+rVV10 first steps from several poses in the DFT code, 3 runs (168 atoms): 337 to 416 s each on 8 vCPUs (AMD EPYC, Intel Xeon).", "r²SCAN+rVV10 relaxation, 4 runs (168 atoms): 231 to 772 s each on 8 vCPUs (AMD EPYC, Intel Xeon).", "r²SCAN+rVV10 single point, 3 runs (168 atoms): 114 to 304 s each on 8 vCPUs (AMD EPYC, Intel Xeon).", "rev-vdW-DF2 and RPBE single points (168 atoms): 68 s on 8 vCPUs (AMD EPYC).", "HSE06 single point (168 atoms): 602 s on 8 vCPUs (AMD EPYC).", "run in the DFT code that needed more memory: 586 s on 8 vCPUs (AMD EPYC).", "ωB97M-V single point (168 atoms): 928 s on 16 vCPUs (Intel Xeon)."]}